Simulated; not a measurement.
{"formula": "V3AuN", "space_group": "Cmmm", "property": "Mössbauer parameters", "of": {"nucleus": "197Au"}, "method": {"name": "r²SCAN", "program": "dft", "known_error": "Those of linear gold(I) were 11 to 38% too small, and those of square-planar gold(III) up to 1.9 mm/s off, most of all where the measured one is near zero. These runs use the DFT code's usual PAW data, as the ground state did."}, "notes": ["The hyperfine field rests on the calculated magnetic order, leaves out its orbital and dipolar parts, which can be as large, and isn't given as a value. It has hardly been tested at this nucleus, and may be several times off.", "Spin–orbit coupling is left out, which can move the gradients at and beside Au. In our tests it moved some heavy elements' by next to nothing, and Bi's in Bi₂Se₃ by over half.", "The gradients are those of the magnetic state, whose order, uneven filling of the orbitals or slight distortion can give a site a gradient or an asymmetry that the structure's symmetry forbids.", "Where the asymmetry is near 1, the signs and Vzz's axis say little.", "The line was fitted to shifts from −1.47 to +2.45 mm/s, so one outside that range may be further off.", "The remaining notes are on the crystal's structure and ground state.", "A non-collinear magnetic order, of which none was calculated, may be lower.", "r²SCAN can give a metal moments that are too large, or that the real one lacks, and can choose the wrong order."], "caution": "The crystal's structure or ground state is in some doubt; see the notes after the results.", "values": {"sites": {"Au": {"isomer_shift_mm_per_s": null, "quadrupole_splitting_mm_per_s": 0.85, "Vzz_1e21_V_per_m2": 7.13, "asymmetry": 0.9, "Vzz_axis": "along b (along its bonds to Au and V)", "contact_hyperfine_field_T": null}}}, "structure": {"cell": {"a": 5.582, "b": 11.411, "c": 3.987}, "sites": [["V", "4e", 0.25, 0.25, 0], ["V", "4g", 0.2415, 0, 0], ["V", "4j", 0, 0.1276, 0.5], ["Au", "4j", 0, 0.3738, 0.5], ["N", "4i", 0, 0.126, 0]], "relaxed_in": "r²SCAN", "starting_structure": "a calculated one from the Alexandria database"}, "ground_state": {"method": "r²SCAN", "program": "dft", "energy_above_hull_meV_per_atom": 33, "magnetic_order": "antiferromagnetic"}, "notes_on_the_results": {"notes": ["The parameters are for atoms at rest. Velocities are for the γ ray of 77.3 keV. The splitting has the sign of eQVzz, for the ground level's tabulated quadrupole moment Q of +547 mb (Stone, IAEA, INDC(NDS)-0833, 2021).", "At Au the isomer shift comes out as +4.45 mm/s.", "At Au the calculation gives a contact hyperfine field of size 29.3 T.", "By Löwdin's projections in the DFT code, Au's d orbitals hold 9.54 electrons, and dxy + dx²−y² − (dxz + dyz)/2 − dz² is −0.01, with z along the axis of Vzz. These counts move charge from anions to cations, so they compare only between sites with like neighbours, and to about 0.03 electron. A positive imbalance makes Vzz more positive, but uneven p orbitals, which aren't counted, often outweigh it.", "The isomer shift is against a source in Pt, from the density at the nucleus by a straight line that is fitted to the measured shifts of 12 sites. It misses those by nearly a fifth of their range, so the shift isn't given as a value.", "The remaining notes are on the crystal's structure and ground state.", "The crystal lies 33 meV per atom above another structure of this formula, one from our own calculations in space group Pm-3m."]}, "run_times": {"this_property": ["r²SCAN single point with electric field gradients (20 atoms, 768 k-points, spin-polarised): 3.4 min on 16 vCPUs (Intel Xeon).", "r²SCAN single point with electric field gradients on a coarser k-mesh as a check (20 atoms, 500 k-points, spin-polarised): 3.2 min on 16 vCPUs (Intel Xeon).", "r²SCAN single point (20 atoms, 500 k-points, spin-polarised): 4.4 min on 16 vCPUs (Intel Xeon).", "Together these used 2.9 vCPU-hours."]}}